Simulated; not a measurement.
{"formula": "TlSe", "space_group": "I4/mcm", "property": "relaxed structure and ground state", "method": {"name": "rev-vdW-DF2", "program": "VASP 6.6.1", "in_general": "The crystal is relaxed with density functional theory in VASP, a plane-wave PAW code, using rev-vdW-DF2, a nonlocal van der Waals functional, with spin. DFT starts from a learned potential's guess (PET-MAD or PET-OMat) where that lies near the starting structure, and from the starting structure too where the guess goes far. A few collinear magnetic orders are tried wherever a moment survives, and the relaxation keeps the starting symmetry unless such an order lowers it. All this is at 0 K, for perfectly ordered crystals, without zero-point energy, spin–orbit coupling or a Hubbard U. VASP gives the energies, forces and stresses, and our own optimiser moves the atoms and the cell, with the stress corrected for the finite cutoff."}, "values": {"volume_Å3_per_atom": 28.71, "density_g_per_cm3": 8.19, "formation_energy_eV_per_atom": -0.263, "band_gap_eV": 0.0, "magnetic_order": "none"}, "structure": {"cell": {"a": 8.056, "c": 7.077}, "sites": [["Tl", "4a", 0, 0, 0.25], ["Tl", "4b", 0, 0.5, 0.25], ["Se", "8h", 0.1827, 0.6827, 0]], "relaxed_in": "rev-vdW-DF2", "starting_structure": "a measured one from the Crystallography Open Database", "before_relaxation": {"space_group": "I4/mcm", "cell": {"a": 8.02, "c": 6.971}, "sites": [["Tl", "4a", 0, 0, 0.25], ["Tl", "4b", 0, 0.5, 0.25], ["Se", "8h", 0.1784, 0.6784, 0]]}}, "measured": ["Measured at an unlisted temperature: a = 8.020 Å and c = 6.971 Å (Bradtmöller et al., Zeitschrift für anorganische und allgemeine Chemie 620, 1073, 1994; COD 1523293). The relaxed volume is 2.4% larger. In the measured cell, the relaxed fractional coordinates put every atom within 0.05 Å of its measured place."], "notes_on_the_results": {"notes": ["Relaxed TlSe: space group I4/mcm, 8 atoms in the primitive cell, 28.71 Å³ per atom, 8.19 g/cm³", "Neighbours: Tl1 has 8 Se at 3.44 Å and 2 Tl at 3.54 Å. Tl2 has 4 Se at 2.73 Å [TlSe₄ tetrahedron, angles 99 to 115°]. Se has 6 Tl (2 at 2.73 and 4 at 3.44 Å, the nearest two 81° apart).", "Formation energy: −0.263 eV per atom, from hcp Tl (space group P6_3/mmc) and trigonal Se (space group P3_121).", "Magnetism: no moments survive from a start with parallel spins.", "Band gap (rev-vdW-DF2): none, as the valence and conduction bands overlap, by at least 0.17 eV. The density of states at the Fermi level, averaged over about 0.1 eV, is 0.04 per eV per atom."]}, "run_times": {"this_calculation": ["VASP, rev-vdW-DF2 single point (8 atoms, 3×3×3 k-mesh, spin-polarised, light settings): 40 s on 16 vCPUs (AMD EPYC).", "The learned potential PET-OMat, finite-difference Hessian to precondition DFT's relaxation, 2 runs (8 atoms): 10 s each on 4 vCPUs (AMD EPYC).", "VASP, rev-vdW-DF2 relaxation, 2 runs (8 atoms): 1.9 min (5×5×5 k-mesh, 3 steps) and 2.0 min (45 k-points, 4 steps) on 16 vCPUs.", "VASP, rev-vdW-DF2 single point with band energies (8 atoms, 5×5×5 k-mesh, bands at 255 k-points): 3.7 min on 16 vCPUs (AMD EPYC).", "Together these used 2.2 vCPU-hours."]}}